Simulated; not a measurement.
{"title": "Diffusion of Ni through TiAl₃, by Al vacancies", "series": ["Guests in TiAl₃, on the Al site", "Ni in intermetallic compounds, on a host atom's site"], "method": "Plane-wave PAW DFT in our DFT code, in a neutral periodic cell of the ideal crystal, of fixed size, at 0 K, with no zero-point energy or spin–orbit coupling. The learned potential PET-MAD-S 1.6 proposed starting structures, and gives none of the values. r²SCAN relaxed them with quicker settings: a 2×2×2 k-mesh, a smearing of 0.2 eV, coarser grids, larger cores for a host's late metals, and plane waves that fade out around 390 eV. r²SCAN's energies are single points at those structures, on a 6×6×5 mesh (interpolated from a coarser one) with that cutoff at 510 eV and a search for lower electronic and magnetic states, and are extrapolated from a smearing of 0.1 eV to none. PBEsol, RPBE and optB86b-vdW gave single points on the coarse mesh, with spin only where r²SCAN has moments and with those structures stretched to each one's own lattice, and take r²SCAN's correction for the mesh.", "search": "The potential found 29 forms and tried 107 paths between them. r²SCAN then made 20 relaxations, screened the saddles that could matter by single points, and made 10 climbing-image elastic bands, from bent starts. No saddle's vibrations were calculated. The search allows one vacancy, within 5.2 Å of the guest, and at most one host atom on a wrong site, so it leaves out clusters of vacancies. This is diffusion through the perfect lattice, while in a real film grain boundaries are often much faster.", "definitions": "The migration barrier is the highest saddle of the lowest path found on which the guest can travel without end, over the defect's lowest form. The pair has to travel as a whole, so the vacancy must also get round the guest, or leave it and come back. A binding energy is positive where the two attract. The activation energies are the highest saddle over the lone guest on its site, with and without the cost of making the vacancy, and hold at low temperature while few guests are paired. But where a vacancy costs less than the binding energy, most guests on these sites are paired in equilibrium, so the one with equilibrium vacancies counts from the pair, and equals the migration barrier. Clusters aren't allowed for. A guest that prefers another sort of site has to pay that difference too. A removed host atom goes to a reservoir at either of two limits. Each is where the host meets that pure element (hexagonal close-packed Ti; face-centred cubic Al) or, if that comes first, where the other element's vacancies cost nothing. Each method has its own limits, which are named as in r²SCAN. These are outer bounds, which ignore antisites, the host's other compounds and any that the guest would form. A relaxation volume is by how much the defect would swell the crystal at a fixed shape (which the bulk modulus also assumes), and directions are on the conventional cell's three axes.", "known_errors": "Against measurements, the main method's activation energies with equilibrium vacancies, taken at a pure element's chemical potential or midway between the two and not at these records' narrower limits, were 51% off on average (2.25 eV, and at worst 101% too high, for Mo in MoSi₂) for 10 cases in TiC, ZrC, NbC, NiAl, MoSi₂, TiSi₂, CoSi₂ and TiN, and 9 were too high. That misses our mark for the values. The other functionals erred alike. The cell's size and the search's limits explain a part. The rest, which wasn't tested, is probably that real samples are off stoichiometry, and diffuse by clusters of defects or along boundaries. So diffusion in a real film may be many decades faster. The barrier wasn't checked apart from the other terms. In tests, a final mesh 1.6 times as dense moved 9 barriers by 0.01 eV on average (0.4% of their size, and 0.03 eV at most), and 21 vacancies' formation energies by 0.03 eV on average (1.4% of their size, and 0.13 eV at most). Cells of twice the size moved 14 barriers by 0.09 eV on average (3.0% of their size, and 0.39 eV at most), and 12 vacancies' formation energies by 0.07 eV on average (2.3% of their size, and 0.29 eV at most). VASP in our DFT code's place moved 7 barriers by 0.01 eV on average (0.3% of their size, and 0.02 eV at most), and 4 vacancies' formation energies by 0.01 eV on average (0.3% of their size, and 0.02 eV at most). The search can miss a lower path or form. Of 53 routes that a test searched again, twice as hard and with other potentials, 4 ended with a saddle or a resting form over 0.1 eV lower, and 2 with one that much higher, by up to 23% of the barrier. Binding energies are less sure in proportion. The denser mesh moved 7 of them by 0.03 eV on average (9% of their size, and 0.06 eV at most), and the larger cells moved 10 by 0.04 eV (10%, and 0.14 eV at most).", "doubts": ["Some of these results are doubtful; see the notes after them."], "host": {"name": "TiAl₃", "structure": "TiAl₃ type", "space_group": "I4/mmm (139)", "r²SCAN lattice constants, Å": [3.825, 3.825, 8.56], "r²SCAN bulk modulus, GPa": 115, "supercell": "108 sites, at least 11.48 Å from their images", "formation energy, eV per atom": {"r²SCAN": -0.43, "PBEsol": -0.4, "RPBE": -0.39, "optB86b-vdW": -0.4}, "r²SCAN mean Bader charges, e": {"Ti": 0.9, "Al": -0.3}, "r²SCAN chemical potentials, in eV from the pure elements'": {"Ti-rich": {"Ti": 0.0, "Al": -0.58}, "Al-rich": {"Ti": -1.74, "Al": 0.0}}}, "values": {"migration barrier, eV": {"r²SCAN": 1.44, "PBEsol": 1.41, "RPBE": 1.25, "optB86b-vdW": 1.34}, "vacancy's formation energy, eV": {"against pure Al": {"r²SCAN": 2.55, "PBEsol": 2.55, "RPBE": 2.28, "optB86b-vdW": 2.44}, "Ti-rich": {"r²SCAN": 1.97, "PBEsol": 2.02, "RPBE": 1.76, "optB86b-vdW": 1.9}, "Al-rich": {"r²SCAN": 2.55, "PBEsol": 2.55, "RPBE": 2.28, "optB86b-vdW": 2.44}}, "activation energy with equilibrium vacancies, eV": {"Ti-rich": {"r²SCAN": 3.1, "PBEsol": 3.09, "RPBE": 2.76, "optB86b-vdW": 2.89}, "Al-rich": {"r²SCAN": 3.67, "PBEsol": 3.63, "RPBE": 3.27, "optB86b-vdW": 3.42}}, "binding energy of the lowest pair, eV": {"r²SCAN": 0.31, "PBEsol": 0.34, "RPBE": 0.26, "optB86b-vdW": 0.35}, "activation energy at a fixed concentration of vacancies, eV": {"r²SCAN": 1.13, "PBEsol": 1.07, "RPBE": 1.0, "optB86b-vdW": 0.99}, "the path's highest hop that moves the guest": {"in which": "the guest moves 3.62 Å", "its top over the lowest pair, eV": {"r²SCAN": 1.44, "PBEsol": 1.41, "RPBE": 1.25, "optB86b-vdW": 1.34}}, "directions": "That barrier is for travel within the (0 0 1) plane or any equivalent. A vacancy that goes further than 5.2 Å from the guest wasn't tried, and might open more directions at that barrier.", "migration barrier in all three dimensions (an upper bound), eV": {"r²SCAN": 1.72, "PBEsol": 1.66, "RPBE": 1.51, "optB86b-vdW": 1.56}, "agreement": "r²SCAN, PBEsol, RPBE and optB86b-vdW put the migration barrier from 1.25 to 1.44 eV, a spread of 13% of r²SCAN's value."}, "rates": {"about": "Each is log₁₀ of a rate in s⁻¹, as ν exp(−E/kT) with that functional's energy. ν is 2.7 THz, the frequency in a sine-shaped well of the limiting hop's r²SCAN height, length and mass. That leaves out the entropy and the number of equivalent hops, which can add two or more decades, and an error of 0.1 eV is 0.75 decades at 400 °C.", "one pair's passages over the highest saddle": {"100 °C": {"r²SCAN": -7.1, "PBEsol": -6.7, "RPBE": -4.5, "optB86b-vdW": -5.7}, "400 °C": {"r²SCAN": 1.6, "PBEsol": 1.8, "RPBE": 3.1, "optB86b-vdW": 2.4}, "800 °C": {"r²SCAN": 5.6, "PBEsol": 5.8, "RPBE": 6.5, "optB86b-vdW": 6.1}}}, "the lowest form, in r²SCAN": {"form": "The guest is on a site of Al, 0.07 Å from its centre. Empty or shared site: Ti (2.9 Å from the guest). An atom of Ti (2.8 Å from the guest) stands on a site of Al.", "guest's nearest atoms' distances, Å": {"Al": [2.57, 2.6, 2.6, 2.65, 2.65, 2.7, 2.71], "Ti": [2.76, 2.79, 2.87, 2.98]}, "guest's Bader charge, e": -1.67, "guest's Bader volume, Å³": 20.4, "guest's moment, μB": 0.05, "relaxation volume, Å³": -8.1, "atoms around the guest (x y z from it, Å)": "Al 1.83 1.79 0.12; Al -1.86 1.82 0.04; Al 1.82 -1.86 0.08; Al -1.85 -1.89 0.02; Al -0.16 -1.65 2.06; Al -1.85 -0.04 -1.97; Al 1.86 -0.04 -1.97; Ti -0.13 1.67 2.20; Ti 0.01 1.89 -2.05; Ti 0.01 -1.97 -2.08; Ti 1.99 -0.06 2.22"}, "the highest saddle, in r²SCAN": {"on a hop in which": "the guest moves 3.62 Å", "guest's nearest atoms' distances, Å": {"Al": [2.39, 2.39, 2.84, 3.07], "Ti": [2.5, 2.5, 3.08]}, "guest's moment, μB": 0.0, "relaxation volume, Å³": -5.0, "atoms around the guest (x y z from it, Å)": "Al 2.02 0.90 -0.91; Al -2.02 0.90 -0.91; Ti 1.95 -0.96 1.24; Ti -1.95 -0.96 1.24; Al 0.00 2.72 -0.83; Al 0.00 -2.83 1.20; Ti 0.00 0.89 -2.95; Al 0.00 -0.97 3.36"}, "path": {"about": "Energies here are r²SCAN's with the quicker settings, over form A, which is the lowest with the final ones. These hops can be repeated without end, and each round advances the guest by 2.71 Å along [1 1 0] on average.", "forms": {"A": {"energy, eV": 0.0, "form": "The guest is on a site of Al, 0.07 Å from its centre. Empty or shared site: Ti (2.9 Å from the guest). An atom of Ti (2.8 Å from the guest) stands on a site of Al."}, "B": {"energy, eV": 0.27, "form": "The guest is on a site of Al, 0.13 Å from its centre. Empty site: Al (3.0 Å from the guest)."}, "C": {"energy, eV": 0.57, "form": "The guest is on a site of Al, 0.09 Å from its centre. Empty site: Al (2.8 Å from the guest)."}, "D": {"energy, eV": 0.88, "form": "The guest lies off the sites, 0.8 Å from the nearest. Empty sites: Al (0.8 Å from the guest), Al (3.5 Å from the guest)."}}, "hops": [{"from": "A", "to": "B", "in which": "an atom of Ti moves 2.43 Å", "top, eV": 1.08}, {"from": "B", "to": "C", "in which": "an atom of Al moves 2.59 Å", "top, eV": 1.09}, {"from": "C", "to": "B", "in which": "an atom of Al moves 2.59 Å", "top, eV": 1.09}, {"from": "B", "to": "D", "in which": "the guest moves 3.62 Å", "top, eV": 1.41}, {"from": "D", "to": "D", "in which": "an atom of Al moves 2.67 Å", "top, eV": 1.24}, {"from": "D", "to": "B", "in which": "the guest moves 3.62 Å", "top, eV": 1.41}, {"from": "B", "to": "A", "in which": "an atom of Ti moves 2.43 Å", "top, eV": 1.08}]}, "notes_on_the_results": {"doubts": ["The host's atoms are arranged otherwise in the lowest pair than round the lone vacancy. The other methods take r²SCAN's choice for each, which may itself make their binding energies differ."]}, "run_times": ["r²SCAN relaxation of the perfect supercell, in our DFT code (108 atoms): 36 s on 16 vCPUs (AMD EPYC).", "r²SCAN single points at the full cutoff, on the fine mesh with a search for lower electronic states, and on the coarse mesh, in our DFT code, 8 runs (107 to 108 atoms): 751 to 1,765 s each on 16 vCPUs (AMD EPYC, Intel Xeon).", "single points in PBEsol, RPBE, optB86b-vdW, in our DFT code, 4 runs (107 to 108 atoms): 81 to 2,906 s each on 8 vCPUs (AMD EPYC).", "relaxations of a reference crystal or molecule in each functional, in our DFT code, 8 runs (1 to 4 atoms): 4 to 53 s each on 8 vCPUs (AMD EPYC).", "a search for forms and paths with the learned potential PET-MAD-S 1.6, which only proposes structures (107 atoms): 1,271 s on 8 vCPUs (AMD EPYC).", "a stretch of the search for the lowest path, which is many r²SCAN relaxations and elastic bands, in our DFT code, 2 runs (107 atoms): 218 to 2,958 s each on 16 vCPUs (AMD EPYC, Intel Xeon).", "r²SCAN single points at the full cutoff, on the fine mesh with a search for lower electronic states, and on the coarse mesh, in our DFT code, 3 runs (107 atoms): 573 to 755 s each on 32 vCPUs (AMD EPYC, Intel Xeon).", "a search for single sites' forms with the learned potential PET-MAD-S 1.6, which only proposes structures, 2 runs (107 to 108 atoms): 130 to 367 s each on 4 vCPUs (Intel Xeon).", "r²SCAN relaxations of one site, in our DFT code, 2 runs (107 to 108 atoms): 139 to 449 s each on 8 vCPUs (AMD EPYC)."]}